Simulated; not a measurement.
{"material": "amorphous P₀.₆Hf₀.₄O₁.₆₇N₀.₄₂ on GaN", "family": "amorphous insulators on GaN and silicon carbide", "design": {"channel": "GaN", "host": "P", "guest": "Hf", "share": 0.4, "nitrogen": 0.2}, "what": "one cell of amorphous P₀.₆Hf₀.₄O₁.₆₇N₀.₄₂", "formula": "Hf14N15O58P21", "method": "Quenched from the melt with the learned potential PET-MAD, which also gave the vibrations, and relaxed with its cell in r²SCAN (our DFT code). The gap with vibrations is from one snapshot, so its difference from the gap at rest is noisy. A gap is at Γ. It passes over one filled level for every 20 anions, and up to as many empty ones that are spread over fewer than ten atoms. The optical permittivity is from r²SCAN in VASP.", "check_against_measurements": {"summary": "Barriers for holes were compared with 18 photoemission values from three groups, mostly of simple oxides on GaN. A change of insulator within one group's values was 0.63 eV off, against 1.03 eV for predicting no change, but among the metal oxides alone it was hardly better than predicting no change. Barriers for electrons failed the same check (1.6 eV off, no better than no change), and oxynitrides, the interface's own dipole and the other properties are unchecked.", "properties": {"barrier for holes": {"bar": "missed, with an error in a change of 0.63 eV, where 0.5 was allowed and predicting no change gives 1.03", "least_change_taken_as_resolved": "0.65 eV"}}, "failed": {"barrier for electrons": "an error in a change of 1.63 eV, against a bar of 0.50 and 1.60 for predicting no change"}}, "known_limit": "Against 12 measured cases on GaN and SiC, ten of this method's conduction edges were within about 0.8 eV, as often high as low. MgO's was about 3 eV too low, and that of an oxide of Al and Ti 1.5 eV too high. So a change in the barrier for electrons between insulators was no better than predicting none.", "caveats": ["By our own rule, a cell is partly crystallised if its cations' strongest Bragg peak is over half a perfect crystal's. Glassy ones have 0.15 to 0.4 of it, and some lie between.", "The hybrid's gaps of these glasses can miss those of real films by about 2 eV either way. Silica's is 9.9 eV against a measured 8.9 (Afanas'ev and Stesmans, 2000), and MgO's barriers on GaN are 2.3 eV for holes and 0.1 for electrons, against a measured 1.2 and 2.8 (Supardan and colleagues, 2019)."], "quench_ps": 14.1, "partly_crystallised": false, "density_g_cm3": 4.079, "optical_permittivity_zz": 2.713, "gap_ev": {"r2scan": 4.917, "hse06": 5.987, "dielectric_dependent_pbe0": 7.872, "dielectric_dependent_pbe0_with_vibrations": 7.866}, "cations": {"Hf": {"anions_around": 6.071, "median_bond_angstrom": 2.106}, "P": {"anions_around": 4.0, "median_bond_angstrom": 1.564}}, "largest_force_left_ev_angstrom": 0.051, "structure_from_learned_potential": {"lattice_angstrom": [[12.119, 0.0, 0.0], [0.0, 12.119, 0.0], [0.0, 0.0, 12.119]], "sites_fractional": [["O", 0.2389, 0.1576, 0.2827], ["Hf", 0.0431, 0.7756, 0.4657], ["O", 0.7642, 0.3288, 0.8262], ["O", 0.7847, 0.1178, 0.7381], ["P", 0.6823, 0.6825, 0.0815], ["Hf", 0.7276, 0.1603, 0.2508], ["O", 0.5356, 0.9537, 0.4621], ["O", 0.8545, 0.0903, 0.3092], ["Hf", 0.3514, 0.9056, 0.8082], ["O", 0.9056, 0.4817, 0.2145], ["O", 0.0394, 0.6104, 0.3534], ["O", 0.3778, 0.8991, 0.9681], ["P", 0.8496, 0.8688, 0.8473], ["O", 0.9298, 0.9333, 0.1581], ["O", 0.9472, 0.9, 0.7741], ["O", 0.6471, 0.0862, 0.9289], ["P", 0.2717, 0.8325, 0.3037], ["P", 0.6515, 0.0154, 0.4595], ["N", 0.8764, 0.9208, 0.969], ["N", 0.7545, 0.0443, 0.1129], ["O", 0.781, 0.7529, 0.1147], ["O", 0.022, 0.3936, 0.4295], ["O", 0.8944, 0.4038, 0.6699], ["O", 0.1107, 0.4102, 0.0099], ["O", 0.5191, 0.163, 0.7536], ["P", 0.4025, 0.1875, 0.7925], ["P", 0.2024, 0.715, 0.9244], ["O", 0.5516, 0.9849, 0.0813], ["N", 0.4131, 0.0376, 0.3003], ["O", 0.145, 0.5927, 0.9124], ["N", 0.3585, 0.8564, 0.4111], ["O", 0.5119, 0.9233, 0.7769], ["O", 0.7959, 0.3083, 0.2482], ["P", 0.2886, 0.054, 0.3381], ["P", 0.6358, 0.0731, 0.0525], ["P", 0.8683, 0.3937, 0.793], ["O", 0.1854, 0.9642, 0.7782], ["N", 0.2467, 0.7572, 0.8074], ["O", 0.028, 0.7428, 0.6214], ["O", 0.4826, 0.4774, 0.1368], ["P", 0.4664, 0.9296, 0.3526], ["O", 0.9294, 0.6097, 0.0127], ["P", 0.1816, 0.4692, 0.9217], ["O", 0.3382, 0.798, 0.2058], ["O", 0.6098, 0.1795, 0.1167], ["N", 0.2603, 0.0449, 0.4654], ["O", 0.8573, 0.349, 0.0461], ["O", 0.1646, 0.5642, 0.2088], ["P", 0.1092, 0.6647, 0.2597], ["Hf", 0.9473, 0.774, 0.0454], ["O", 0.3985, 0.2598, 0.8948], ["O", 0.5317, 0.8646, 0.2706], ["P", 0.7919, 0.1145, 0.6145], ["Hf", 0.9707, 0.3043, 0.5521], ["N", 0.8351, 0.5115, 0.846], ["O", 0.5989, 0.4541, 0.3125], ["P", 0.2889, 0.9264, 0.5207], ["P", 0.2381, 0.2486, 0.1842], ["O", 0.1918, 0.8497, 0.5453], ["Hf", 0.6279, 0.031, 0.7693], ["N", 0.1783, 0.7492, 0.3382], ["O", 0.1597, 0.2029, 0.0975], ["P", 0.5955, 0.4846, 0.1965], ["P", 0.0902, 0.315, 0.7873], ["O", 0.3244, 0.2265, 0.6993], ["N", 0.7175, 0.6026, 0.9803], ["N", 0.9712, 0.3287, 0.851], ["P", 0.8746, 0.0089, 0.0659], ["Hf", 0.8809, 0.9266, 0.328], ["O", 0.0138, 0.1606, 0.4732], ["O", 0.2738, 0.7125, 0.0227], ["Hf", 0.0975, 0.8283, 0.7433], ["O", 0.13, 0.2087, 0.8616], ["O", 0.9434, 0.1125, 0.0404], ["O", 0.3515, 0.2689, 0.1365], ["P", 0.8402, 0.6179, 0.9211], ["Hf", 0.4577, 0.8497, 0.0937], ["O", 0.3389, 0.0794, 0.8238], ["Hf", 0.7054, 0.4277, 0.9542], ["Hf", 0.1897, 0.1221, 0.7219], ["Hf", 0.4225, 0.3759, 0.0155], ["O", 0.6348, 0.1134, 0.3805], ["O", 0.7328, 0.9326, 0.4126], ["N", 0.1705, 0.4161, 0.8034], ["O", 0.8852, 0.0315, 0.5747], ["Hf", 0.0226, 0.262, 0.0122], ["O", 0.1955, 0.3474, 0.2483], ["N", 0.0873, 0.2624, 0.667], ["P", 0.8755, 0.3677, 0.1718], ["N", 0.8629, 0.7407, 0.8801], ["N", 0.0132, 0.9475, 0.4342], ["O", 0.9915, 0.3085, 0.1823], ["O", 0.817, 0.2235, 0.5574], ["Hf", 0.0617, 0.4432, 0.2832], ["O", 0.7394, 0.902, 0.8008], ["O", 0.0459, 0.732, 0.1744], ["O", 0.5812, 0.7517, 0.0473], ["O", 0.2198, 0.9517, 0.278], ["O", 0.3566, 0.9387, 0.6237], ["O", 0.552, 0.4121, 0.9265], ["O", 0.677, 0.4232, 0.1191], ["P", 0.0069, 0.0445, 0.5202], ["O", 0.0865, 0.7824, 0.9326], ["O", 0.9052, 0.776, 0.3808], ["O", 0.6389, 0.6131, 0.1822], ["O", 0.3016, 0.4707, 0.9643], ["O", 0.0831, 0.033, 0.6195], ["N", 0.6753, 0.0537, 0.5834]]}, "structure_after_r2scan": {"lattice_angstrom": [[12.415, 0.036, 0.128], [0.036, 12.045, 0.243], [0.128, 0.243, 11.677]], "sites_fractional": [["O", 0.2434, 0.1748, 0.2798], ["Hf", 0.0333, 0.7738, 0.4684], ["O", 0.7794, 0.3302, 0.8059], ["O", 0.7804, 0.1125, 0.7508], ["P", 0.6903, 0.636, 0.1105], ["Hf", 0.7102, 0.1867, 0.2462], ["O", 0.5297, 0.9608, 0.4831], ["O", 0.8257, 0.097, 0.3115], ["Hf", 0.3442, 0.9135, 0.8322], ["O", 0.9281, 0.4843, 0.2068], ["O", 0.048, 0.6202, 0.3575], ["O", 0.4057, 0.8836, 0.9872], ["P", 0.8349, 0.8693, 0.8493], ["O", 0.9116, 0.9375, 0.165], ["O", 0.9284, 0.9008, 0.7692], ["O", 0.6192, 0.0901, 0.9305], ["P", 0.2772, 0.8436, 0.3049], ["P", 0.6454, 0.0211, 0.4659], ["N", 0.8617, 0.9202, 0.9735], ["N", 0.7651, 0.085, 0.0912], ["O", 0.7799, 0.7126, 0.1444], ["O", 0.0437, 0.3949, 0.4196], ["O", 0.9105, 0.4179, 0.6529], ["O", 0.117, 0.4142, 0.0036], ["O", 0.5157, 0.165, 0.7394], ["P", 0.4023, 0.1915, 0.7793], ["P", 0.1808, 0.7267, 0.9243], ["O", 0.6122, 0.9369, 0.0778], ["N", 0.4122, 0.0612, 0.3239], ["O", 0.1416, 0.6002, 0.9012], ["N", 0.3512, 0.8694, 0.4249], ["O", 0.4955, 0.9265, 0.7711], ["O", 0.8152, 0.3177, 0.2524], ["P", 0.286, 0.0679, 0.3389], ["P", 0.6416, 0.0602, 0.0556], ["P", 0.8813, 0.4015, 0.7801], ["O", 0.1759, 0.9827, 0.8092], ["N", 0.2347, 0.7773, 0.8085], ["O", 0.0194, 0.7495, 0.6314], ["O", 0.4939, 0.4503, 0.1375], ["P", 0.4597, 0.9478, 0.3724], ["O", 0.9329, 0.6056, 0.0095], ["P", 0.183, 0.478, 0.9092], ["O", 0.352, 0.7985, 0.2159], ["O", 0.5832, 0.1356, 0.1389], ["N", 0.2355, 0.0524, 0.4644], ["O", 0.8771, 0.3512, 0.0433], ["O", 0.1759, 0.5844, 0.2069], ["P", 0.1148, 0.6803, 0.2593], ["Hf", 0.9304, 0.7703, 0.0536], ["O", 0.4006, 0.278, 0.871], ["O", 0.525, 0.8851, 0.286], ["P", 0.7905, 0.1172, 0.6228], ["Hf", 0.9767, 0.3058, 0.5417], ["N", 0.8377, 0.5157, 0.8342], ["O", 0.6065, 0.3428, 0.2906], ["P", 0.2704, 0.9374, 0.5287], ["P", 0.2475, 0.2568, 0.1674], ["O", 0.1829, 0.8523, 0.5583], ["Hf", 0.6154, 0.0275, 0.7693], ["N", 0.1769, 0.7689, 0.3356], ["O", 0.1703, 0.2047, 0.0874], ["P", 0.6029, 0.4178, 0.186], ["P", 0.0993, 0.3226, 0.7745], ["O", 0.3267, 0.2236, 0.6808], ["N", 0.7262, 0.5772, 0.9937], ["N", 0.9812, 0.3364, 0.8405], ["P", 0.8744, 0.0182, 0.0612], ["Hf", 0.8692, 0.9367, 0.3406], ["O", 0.0134, 0.1579, 0.4736], ["O", 0.2357, 0.7309, 0.0338], ["Hf", 0.0882, 0.8536, 0.7393], ["O", 0.1385, 0.2182, 0.8559], ["O", 0.9611, 0.1058, 0.0309], ["O", 0.3588, 0.2687, 0.1136], ["P", 0.8407, 0.6115, 0.9235], ["Hf", 0.4892, 0.8345, 0.1156], ["O", 0.3412, 0.0887, 0.834], ["Hf", 0.7049, 0.4164, 0.9309], ["Hf", 0.1952, 0.1206, 0.7133], ["Hf", 0.4233, 0.3862, 0.9915], ["O", 0.6244, 0.1176, 0.3818], ["O", 0.72, 0.9313, 0.4226], ["N", 0.1746, 0.4266, 0.7872], ["O", 0.8785, 0.0309, 0.5758], ["Hf", 0.0323, 0.2609, 0.0054], ["O", 0.2126, 0.3637, 0.2217], ["N", 0.0951, 0.2654, 0.6542], ["P", 0.8984, 0.3679, 0.1714], ["N", 0.8415, 0.7403, 0.8902], ["N", 0.0086, 0.9482, 0.4355], ["O", 0.0096, 0.306, 0.184], ["O", 0.8227, 0.2279, 0.5657], ["Hf", 0.0804, 0.452, 0.2691], ["O", 0.7243, 0.8998, 0.8056], ["O", 0.0418, 0.7426, 0.1748], ["O", 0.5811, 0.6967, 0.1005], ["O", 0.2374, 0.9661, 0.2649], ["O", 0.3233, 0.9681, 0.6387], ["O", 0.5546, 0.43, 0.9033], ["O", 0.6676, 0.3552, 0.0919], ["P", 0.0004, 0.0412, 0.5249], ["O", 0.0628, 0.7851, 0.924], ["O", 0.896, 0.78, 0.3899], ["O", 0.6666, 0.5346, 0.2025], ["O", 0.3019, 0.4834, 0.9499], ["O", 0.0708, 0.0239, 0.6326], ["N", 0.6756, 0.0615, 0.5896]]}, "run_times": ["r²SCAN and HSE06 on the channel's crystal in our DFT code (4 atoms): 11 s on 16 vCPUs (Intel Xeon).", "melt, quench and vibrations of the glass with PET-MAD, 6 runs (108 atoms): 2,049 to 2,199 s each on 4 vCPUs (AMD EPYC).", "r²SCAN relaxation of the glass in our DFT code, 5 runs (108 atoms): 284 to 940 s each on 16 vCPUs (Intel Xeon).", "levels of the glass in our DFT code, once with HSE06 and twice with dielectric-dependent PBE0, 5 runs (108 atoms): 391 to 708 s each on 16 vCPUs (AMD EPYC, Intel Xeon).", "r²SCAN relaxation of the glass in our DFT code, with no result: 1,705 s on 16 vCPUs (Intel Xeon).", "melt and quench of the insulator on the channel with PET-MAD, 10 runs (290 atoms): 586 to 1,503 s each on 16 vCPUs (AMD EPYC, Intel Xeon).", "r²SCAN relaxation of the stack in our DFT code, 10 runs (380 atoms): 399 to 1,346 s each on 16 vCPUs (AMD EPYC, Intel Xeon)."]}